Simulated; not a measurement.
{"formula": "Ti2O3", "space_group": "Immm", "property": "effective masses", "method": {"name": "r²SCAN+U without spin–orbit coupling or phonons, as the bare bands' conductivity masses, averaged over each edge's carriers at 300 K", "program": "The DFT code and BoltzTraP2 26.3.1"}, "notes": ["A carrier's mass is the harmonic mean over directions.", "The distance to the next band is the least at one k-point, among the states within 0.1 eV of the edge.", "The moments are held in their order, which a real crystal may have lost at 300 K. Another order, even of nearly the same energy, can halve or double a heavy mass.", "The magnetic cell is 4 times as large as the crystal's primitive cell. That folds the bands, so the next band can be the same one, brought from another wavevector.", "These masses can depend strongly on the U, and with the same U two codes differed by a quarter in one of our tests. Real carriers in such a crystal may hop as small polarons, which are left out.", "The remaining notes are on the crystal's structure and ground state.", "r²SCAN+U can choose the wrong magnetic order, or give one to a crystal that really has none.", "A U can give moments to a compound with one d electron that really has none, as it does the metal SrVO₃, and VO₂, whose ions really pair."], "caution": "Some of these results are doubtful; see the notes after them.", "structure": {"cell": {"a": 3.062, "b": 3.835, "c": 9.599}, "sites": [["Ti", "4i", 0, 0, 0.147], ["O", "2b", 0, 0.5, 0.5], ["O", "4j", 0.5, 0, 0.3042]], "relaxed_in": "r²SCAN+U (U = 1.4 eV on Ti)", "starting_structure": "a calculated one from the Open Quantum Materials Database"}, "values": {"electron_mass_mₑ": 2.3, "electron_masses_by_direction_mₑ": {"along b": 1.4, "along a": 3.3, "along c": 3.6}, "electron_density_of_states_mass_mₑ": 3.6, "effective_density_of_conduction_states_at_300_K_per_cm3": 1.7e+20, "distance_to_the_next_conduction_band_of_its_spin_eV": 0.0, "hole_mass_mₑ": 5.4, "hole_masses_by_direction_mₑ": {"along a": 2.4, "along c": 14, "along b": 14}, "hole_density_of_states_mass_mₑ": 6.8, "effective_density_of_valence_states_at_300_K_per_cm3": 4.4e+20, "distance_to_the_next_valence_band_of_its_spin_eV": 0.0}, "ground_state": {"method": "r²SCAN+U", "program": "dft", "energy_above_hull_meV_per_atom": 0, "magnetic_order": "antiferromagnetic"}, "notes_on_the_results": {"notes": ["The gap of these bands, 0.71 eV, is well under HSE06's, 1.54, but HSE06 can overstate the gaps of such compounds, so either may be the nearer."], "on_the_method": {"known_error": "We have no test on magnets or on bands as narrow as its holes', whose masses depend strongly on the functional and the U, and whose real carriers often hop as small polarons."}}, "run_times": {"this_property": ["r²SCAN+U single point with band energies, 7 runs (20 atoms, 168 k-points, spin-polarised): from 8 s (bands at 1 k-point) to 42 s (bands at 320 k-points) on 16 vCPUs (AMD EPYC), summing to 3.2 min.", "BoltzTraP2, band interpolation and Boltzmann transport (20 atoms, 12 bands, 600 irreducible k-points): 17 s on 4 vCPUs (AMD EPYC).", "Together these used 53 vCPU-minutes."]}}